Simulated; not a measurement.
{"formula": "C14H12Br2N8O4Pd", "space_group": "P-1", "property": "orbital make-up of the electronic states", "method": {"name": "r²SCAN+rVV10, with Löwdin's projections of the states", "program": "our DFT code", "known_error": "In our tests on 61 crystals, our DFT code and VASP agreed within 0.05 eV on a centre and 1 point on a share nine times in ten, but another choice of orbitals often changes a share by 10 to 60% of itself, and typically moves a centre by 0.1 eV, or by 0.3 for an early metal's d and 0.7 for a metal's p."}, "notes": ["Our DFT code projects the states on free atoms' orbitals, made orthogonal by Löwdin's method, and our own script averages over energy, so counts and shares are approximate.", "A shell's centre is the mean energy of the middle 80% of its filled states, over all its element's atoms, and its marks are the means around their 10% and 90% points. Its count includes its share of the bonds, so a formally empty shell has one too.", "Energies are from the valence-band top, and states are counted down to −12 eV. A shell may have gaps between its marks, so its centre is a mean and needn't be a level. Weight in a distant band can pull a mark far out, and the centre too.", "The shares of the highest filled and the lowest empty state are means over any states that are degenerate with them. Those within 0.3 eV can differ, since a flatter band nearby can outweigh that state.", "The rest of the states lies in shells that aren't named, such as most elements' outer s, or in no orbital, as between the atoms. Most metals' empty p shells aren't projected on, so their neighbours' counts and shares take in part of that weight.", "These states are calculated without spin–orbit coupling, which would split Br 4p."], "caution": "Some of these results are doubtful; see the notes after them.", "values": {"filled_shells": {"Pd 4d": {"electrons_per_atom": 8.7, "centre_eV": -1.78, "lower_mark_eV": -4.9, "upper_mark_eV": -0.1}, "C 2p": {"electrons_per_atom": 2.3, "centre_eV": -6.48, "lower_mark_eV": -10.3, "upper_mark_eV": -2.5}, "O 2p": {"electrons_per_atom": 4.6, "centre_eV": -4.07, "lower_mark_eV": -7.2, "upper_mark_eV": -1.7}, "N 2p": {"electrons_per_atom": 3.3, "centre_eV": -5.79, "lower_mark_eV": -10.4, "upper_mark_eV": -1.9}, "H 1s": {"electrons_per_atom": 0.6, "centre_eV": -6.41, "lower_mark_eV": -10.1, "upper_mark_eV": -3.8}, "Br 4p": {"electrons_per_atom": 5.5, "centre_eV": -1.49, "lower_mark_eV": -3.4, "upper_mark_eV": -0.4}}, "shares_within_0.3_eV_of_the_valence_band_top_percent": {"Pd 4d": 53, "Br 4p": 31, "O 2p": 7, "N 2p": 2, "C 2p": 1, "the rest": 5}, "shares_within_0.3_eV_of_the_conduction_band_bottom_percent": {"N 2p": 44, "C 2p": 41, "O 2p": 8, "Pd 4d": 2, "Br 4p": 1, "the rest": 3}, "shares_of_the_highest_filled_state_percent": {"Pd 4d": 64, "O 2p": 14, "Br 4p": 9, "N 2p": 3, "C 2p": 2, "the rest": 8}, "shares_of_the_lowest_empty_state_percent": {"N 2p": 44, "C 2p": 41, "O 2p": 9, "Br 4p": 1, "Pd 4d": 1, "the rest": 3}}, "structure": {"cell": {"a": 6.5, "b": 7.519, "c": 10.476, "alpha": 93.54, "beta": 108.45, "gamma": 111.07}, "sites": [["Pd", "1a", 0, 0, 0], ["C", "2i", 0.0714, 0.2888, 0.2651], ["C", "2i", 0.274, 0.3524, 0.2203], ["C", "2i", 0.2794, 0.599, 0.435], ["C", "2i", 0.34, 0.5306, 0.8461], ["C", "2i", 0.3402, 0.1554, 0.5531], ["C", "2i", 0.4701, 0.2932, 0.085], ["C", "2i", 0.4688, 0.5295, 0.2869], ["O", "2i", 0.1011, 0.8646, 0.7801], ["O", "2i", 0.2754, 0.7027, 0.5287], ["N", "2i", 0.0957, 0.4223, 0.3712], ["N", "2i", 0.2779, 0.2392, 0.1179], ["N", "2i", 0.3397, 0.4117, 0.7473], ["N", "2i", 0.4685, 0.6497, 0.3916], ["H", "2i", 0.0406, 0.6184, 0.5915], ["H", "2i", 0.171, 0.1671, 0.5304], ["H", "2i", 0.1848, 0.4835, 0.8748], ["H", "2i", 0.3542, 0.0946, 0.461], ["H", "2i", 0.359, 0.0644, 0.6295], ["H", "2i", 0.4718, 0.1986, 0.0034], ["Br", "2i", 0.1967, 0.8, 0.1197]], "relaxed_in": "r²SCAN+rVV10", "starting_structure": "a measured one from the Crystallography Open Database"}, "ground_state": {"method": "r²SCAN+rVV10", "program": "our DFT code", "energy_above_hull_meV_per_atom": 190, "magnetic_order": "none"}, "notes_on_the_results": {"notes": ["What a shell has below the lowest energy that is counted, as in the 2s bands of N, O and F, is left out, so its count can be short. That limit may run through a band here, so the marks and centres of C 2p, N 2p and H 1s may depend on it.", "The remaining notes are on the crystal's structure and ground state.", "Its volume ends 6% smaller than in the measured structure from which it began. The calculation leaves out thermal and zero-point expansion.", "In our tests on crystals of molecules, so narrow a gap in r²SCAN+rVV10 was typically 25 to 40% narrower than HSE06's."]}, "run_times": {"this_property": ["Our DFT code, r²SCAN+rVV10 single point with density of states (41 atoms, 60 k-points, 480-point k-mesh for the density of states): 69 s on 16 vCPUs (AMD EPYC)."]}}